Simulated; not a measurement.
{"series": "Wet etching by HF, with 3 further water molecules: MH–H with two M′H₃ groups", "what_changes": "the elements M and M′", "about": "These values are gathered from the members' own records, and the series may have further members that aren't given here. A pair of members is compared in the methods that have both. The methods disagree on it if two put it in opposite orders, each by more than any stated margin, and it's otherwise too close to tell if one is within that margin. Signs are counted likewise. A percentage is null where the mean size is within the margin. Agreement between methods doesn't show that they're right.", "quantities": [{"quantity": "the free-energy barrier at 25 °C, in kJ/mol, as the largest rise from the separate reactants, their complex or an intermediate", "methods_and_checks": ["Each cluster is a free molecule, whose name gives the bond that breaks after a dash, or as atoms 1 and 2 of its SMILES, and one step's rate isn't a film's etch rate. The functionals' values are def2-TZVPD single points by PySCF 2.15.1, in SMD water unless another continuum is named, on B3LYP-D4's structures, which a learned potential proposed, and with B3LYP-D4's vibrations. Any CCSD(T) is Psi4 1.11's DLPNO, with MP2's correction to the basis limit and ωB97M-V's solvation. The separate reactants are the cluster alone, and the etchant with its waters, each at 1 mol/L but for water, which is pure. Every method's barrier is along the path whose top is the lowest found by ωB97M-V, though it may start from a minimum beside that path, and every method's highest free energy is on that same path, which needn't be the lowest by the other methods. These calculations missed their check against measurements. ωB97M-V's barriers are 13 kJ/mol (17%) off on average for molecules in water, and order 49 of 53 clearly different pairs rightly, but its differences are about as far off as the measured ones are large. Against films' etch rates it's 27 kJ/mol (30%) off for Si, Ge and their compounds, and 44 (54%) too low for metals' oxides. It orders only 24 of 35 clear pairs of films rightly, and wrongly makes nitride faster than silica in dilute HF, and Ge slower than Si in H₂O₂."], "members": [{"member": "SiH(SiH₃)₂–H", "note": "Associative.", "ωB97M-V": 85.8, "PBE0-D3(BJ)": 84.2, "r²SCAN-D4": 81.2, "LC-ωPBE-D3(BJ)": 89.3, "CCSD(T)": 101.8, "ωB97M-V in C-PCM": 99.0}, {"member": "SiH(GeH₃)₂–H", "note": "Associative.", "ωB97M-V": 86.8, "PBE0-D3(BJ)": 79.8, "r²SCAN-D4": 72.7, "LC-ωPBE-D3(BJ)": 88.7, "ωB97M-V in C-PCM": 99.4}, {"member": "GeH(SiH₃)₂–H", "note": "Direct.", "ωB97M-V": 147.0, "PBE0-D3(BJ)": 143.6, "r²SCAN-D4": 130.9, "LC-ωPBE-D3(BJ)": 150.5, "CCSD(T)": 167.7, "ωB97M-V in C-PCM": 155.6}, {"member": "GeH(GeH₃)₂–H", "note": "Direct.", "ωB97M-V": 145.4, "PBE0-D3(BJ)": 141.1, "r²SCAN-D4": 128.6, "LC-ωPBE-D3(BJ)": 147.9, "CCSD(T)": 168.3, "ωB97M-V in C-PCM": 154.7}], "agreement": {"margin": 4.0, "all methods": {"on_each_member's_sign": {"agree": 4, "disagree": 0}, "on_each_pair's_order": {"agree": 4, "disagree": 0, "too_close_to_tell": 2}}, "PBE0-D3(BJ) against ωB97M-V": {"on_each_member's_sign": {"agree": 4, "disagree": 0}, "on_each_pair's_order": {"agree": 4, "disagree": 0, "too_close_to_tell": 2}, "mean_difference": -4.08, "mean_absolute_difference_as_percent_of_the_mean_size": 3.5, "mean_absolute_difference_in_changes_between_members_as_percent_of_their_mean_size": 7.1}, "r²SCAN-D4 against ωB97M-V": {"on_each_member's_sign": {"agree": 4, "disagree": 0}, "on_each_pair's_order": {"agree": 4, "disagree": 0, "too_close_to_tell": 2}, "mean_difference": -12.9, "mean_absolute_difference_as_percent_of_the_mean_size": 11.1, "mean_absolute_difference_in_changes_between_members_as_percent_of_their_mean_size": 15.9}, "LC-ωPBE-D3(BJ) against ωB97M-V": {"on_each_member's_sign": {"agree": 4, "disagree": 0}, "on_each_pair's_order": {"agree": 4, "disagree": 0, "too_close_to_tell": 2}, "mean_difference": 2.85, "mean_absolute_difference_as_percent_of_the_mean_size": 2.5, "mean_absolute_difference_in_changes_between_members_as_percent_of_their_mean_size": 2.4}, "ωB97M-V in C-PCM against ωB97M-V": {"on_each_member's_sign": {"agree": 4, "disagree": 0}, "on_each_pair's_order": {"agree": 4, "disagree": 0, "too_close_to_tell": 2}, "mean_difference": 10.9, "mean_absolute_difference_as_percent_of_the_mean_size": 9.4, "mean_absolute_difference_in_changes_between_members_as_percent_of_their_mean_size": 7.1}, "CCSD(T) against ωB97M-V": {"on_each_member's_sign": {"agree": 3, "disagree": 0}, "on_each_pair's_order": {"agree": 2, "disagree": 0, "too_close_to_tell": 1}, "mean_difference": 19.9, "mean_absolute_difference_as_percent_of_the_mean_size": 15.8, "mean_absolute_difference_in_changes_between_members_as_percent_of_their_mean_size": 11.3}}}, {"quantity": "the path's highest free energy above the separate reactants at 25 °C, in kJ/mol", "methods_and_checks": ["Each cluster is a free molecule, whose name gives the bond that breaks after a dash, or as atoms 1 and 2 of its SMILES, and one step's rate isn't a film's etch rate. The functionals' values are def2-TZVPD single points by PySCF 2.15.1, in SMD water unless another continuum is named, on B3LYP-D4's structures, which a learned potential proposed, and with B3LYP-D4's vibrations. Any CCSD(T) is Psi4 1.11's DLPNO, with MP2's correction to the basis limit and ωB97M-V's solvation. The separate reactants are the cluster alone, and the etchant with its waters, each at 1 mol/L but for water, which is pure. Every method's barrier is along the path whose top is the lowest found by ωB97M-V, though it may start from a minimum beside that path, and every method's highest free energy is on that same path, which needn't be the lowest by the other methods. These calculations missed their check against measurements. ωB97M-V's barriers are 13 kJ/mol (17%) off on average for molecules in water, and order 49 of 53 clearly different pairs rightly, but its differences are about as far off as the measured ones are large. Against films' etch rates it's 27 kJ/mol (30%) off for Si, Ge and their compounds, and 44 (54%) too low for metals' oxides. It orders only 24 of 35 clear pairs of films rightly, and wrongly makes nitride faster than silica in dilute HF, and Ge slower than Si in H₂O₂."], "members": [{"member": "SiH(SiH₃)₂–H", "ωB97M-V": 85.8, "PBE0-D3(BJ)": 84.2, "r²SCAN-D4": 81.2, "LC-ωPBE-D3(BJ)": 89.3, "CCSD(T)": 101.8, "ωB97M-V in C-PCM": 99.0}, {"member": "SiH(GeH₃)₂–H", "ωB97M-V": 86.8, "PBE0-D3(BJ)": 79.8, "r²SCAN-D4": 72.7, "LC-ωPBE-D3(BJ)": 88.7, "ωB97M-V in C-PCM": 99.4}, {"member": "GeH(SiH₃)₂–H", "ωB97M-V": 147.0, "PBE0-D3(BJ)": 143.6, "r²SCAN-D4": 130.9, "LC-ωPBE-D3(BJ)": 150.5, "CCSD(T)": 167.7, "ωB97M-V in C-PCM": 155.6}, {"member": "GeH(GeH₃)₂–H", "ωB97M-V": 145.4, "PBE0-D3(BJ)": 141.1, "r²SCAN-D4": 128.6, "LC-ωPBE-D3(BJ)": 147.9, "CCSD(T)": 168.3, "ωB97M-V in C-PCM": 154.7}], "agreement": {"margin": 4.0, "all methods": {"on_each_member's_sign": {"agree": 4, "disagree": 0}, "on_each_pair's_order": {"agree": 4, "disagree": 0, "too_close_to_tell": 2}}, "PBE0-D3(BJ) against ωB97M-V": {"on_each_member's_sign": {"agree": 4, "disagree": 0}, "on_each_pair's_order": {"agree": 4, "disagree": 0, "too_close_to_tell": 2}, "mean_difference": -4.08, "mean_absolute_difference_as_percent_of_the_mean_size": 3.5, "mean_absolute_difference_in_changes_between_members_as_percent_of_their_mean_size": 7.1}, "r²SCAN-D4 against ωB97M-V": {"on_each_member's_sign": {"agree": 4, "disagree": 0}, "on_each_pair's_order": {"agree": 4, "disagree": 0, "too_close_to_tell": 2}, "mean_difference": -12.9, "mean_absolute_difference_as_percent_of_the_mean_size": 11.1, "mean_absolute_difference_in_changes_between_members_as_percent_of_their_mean_size": 15.9}, "LC-ωPBE-D3(BJ) against ωB97M-V": {"on_each_member's_sign": {"agree": 4, "disagree": 0}, "on_each_pair's_order": {"agree": 4, "disagree": 0, "too_close_to_tell": 2}, "mean_difference": 2.85, "mean_absolute_difference_as_percent_of_the_mean_size": 2.5, "mean_absolute_difference_in_changes_between_members_as_percent_of_their_mean_size": 2.4}, "ωB97M-V in C-PCM against ωB97M-V": {"on_each_member's_sign": {"agree": 4, "disagree": 0}, "on_each_pair's_order": {"agree": 4, "disagree": 0, "too_close_to_tell": 2}, "mean_difference": 10.9, "mean_absolute_difference_as_percent_of_the_mean_size": 9.4, "mean_absolute_difference_in_changes_between_members_as_percent_of_their_mean_size": 7.1}, "CCSD(T) against ωB97M-V": {"on_each_member's_sign": {"agree": 3, "disagree": 0}, "on_each_pair's_order": {"agree": 2, "disagree": 0, "too_close_to_tell": 1}, "mean_difference": 19.9, "mean_absolute_difference_as_percent_of_the_mean_size": 15.8, "mean_absolute_difference_in_changes_between_members_as_percent_of_their_mean_size": 11.3}}}, {"quantity": "the free energy of the whole reaction with the neutral reagent, between separate molecules with no explicit water at 25 °C, in kJ/mol", "methods_and_checks": ["Each cluster is a free molecule, whose name gives the bond that breaks after a dash, or as atoms 1 and 2 of its SMILES, and one step's rate isn't a film's etch rate. The functionals' values are def2-TZVPD single points by PySCF 2.15.1, in SMD water unless another continuum is named, on B3LYP-D4's structures, which a learned potential proposed, and with B3LYP-D4's vibrations. Any CCSD(T) is Psi4 1.11's DLPNO, with MP2's correction to the basis limit and ωB97M-V's solvation. The separate reactants are the cluster alone, and the etchant with its waters, each at 1 mol/L but for water, which is pure.", "Against eight measured equilibria, ωB97M-V's net reactions are 28 kJ/mol (109%) too favourable for the four in which HF replaces a borate's OH, and 6 (47%) off on average for the rest.", "Against the NBS tables (Wagman et al., J. Phys. Chem. Ref. Data 11, Suppl. 2, 1982), ωB97M-V in SMD hydrates a lone HF 14 kJ/mol (43%) too weakly, and a water 4 kJ/mol (16%) too strongly, which by itself makes the side with HF too high."], "members": [{"member": "SiH(SiH₃)₂–H", "ωB97M-V": -73.3, "PBE0-D3(BJ)": -63.7, "r²SCAN-D4": -78.0, "LC-ωPBE-D3(BJ)": -67.9, "CCSD(T)": -70.8, "ωB97M-V in C-PCM": -77.9}, {"member": "SiH(GeH₃)₂–H", "ωB97M-V": -76.9, "PBE0-D3(BJ)": -67.0, "r²SCAN-D4": -81.6, "LC-ωPBE-D3(BJ)": -71.3, "CCSD(T)": -74.5, "ωB97M-V in C-PCM": -79.7}, {"member": "GeH(SiH₃)₂–H", "ωB97M-V": -20.9, "PBE0-D3(BJ)": -12.3, "r²SCAN-D4": -25.2, "LC-ωPBE-D3(BJ)": -15.5, "CCSD(T)": -12.2, "ωB97M-V in C-PCM": -22.3}, {"member": "GeH(GeH₃)₂–H", "ωB97M-V": -27.2, "PBE0-D3(BJ)": -18.7, "r²SCAN-D4": -31.8, "LC-ωPBE-D3(BJ)": -21.8, "CCSD(T)": -19.0, "ωB97M-V in C-PCM": -24.4}], "agreement": {"margin": 4.0, "all methods": {"on_each_member's_sign": {"agree": 4, "disagree": 0}, "on_each_pair's_order": {"agree": 4, "disagree": 0, "too_close_to_tell": 2}}, "PBE0-D3(BJ) against ωB97M-V": {"on_each_member's_sign": {"agree": 4, "disagree": 0}, "on_each_pair's_order": {"agree": 5, "disagree": 0, "too_close_to_tell": 1}, "mean_difference": 9.15, "mean_absolute_difference_as_percent_of_the_mean_size": 18.5, "mean_absolute_difference_in_changes_between_members_as_percent_of_their_mean_size": 2.4}, "r²SCAN-D4 against ωB97M-V": {"on_each_member's_sign": {"agree": 4, "disagree": 0}, "on_each_pair's_order": {"agree": 5, "disagree": 0, "too_close_to_tell": 1}, "mean_difference": -4.57, "mean_absolute_difference_as_percent_of_the_mean_size": 9.2, "mean_absolute_difference_in_changes_between_members_as_percent_of_their_mean_size": 0.6}, "LC-ωPBE-D3(BJ) against ωB97M-V": {"on_each_member's_sign": {"agree": 4, "disagree": 0}, "on_each_pair's_order": {"agree": 5, "disagree": 0, "too_close_to_tell": 1}, "mean_difference": 5.45, "mean_absolute_difference_as_percent_of_the_mean_size": 11.0, "mean_absolute_difference_in_changes_between_members_as_percent_of_their_mean_size": 0.3}, "CCSD(T) against ωB97M-V": {"on_each_member's_sign": {"agree": 4, "disagree": 0}, "on_each_pair's_order": {"agree": 5, "disagree": 0, "too_close_to_tell": 1}, "mean_difference": 5.45, "mean_absolute_difference_as_percent_of_the_mean_size": 11.0, "mean_absolute_difference_in_changes_between_members_as_percent_of_their_mean_size": 11.5}, "ωB97M-V in C-PCM against ωB97M-V": {"on_each_member's_sign": {"agree": 4, "disagree": 0}, "on_each_pair's_order": {"agree": 4, "disagree": 0, "too_close_to_tell": 2}, "mean_difference": -1.5, "mean_absolute_difference_as_percent_of_the_mean_size": 5.8, "mean_absolute_difference_in_changes_between_members_as_percent_of_their_mean_size": 11.0}}}]}